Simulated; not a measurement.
{"formula": "CuAlP2Se6", "space_group": "R3", "property": "point defect", "of": {"defect": "Br on Se's site", "site": ["Se", "9b", 0.0105, 0.3477, 0.1454]}, "method": {"name": "r²SCAN+rVV10 supercell at one k-point, searched from several starting structures in PBEsol, corrected for its size, and set against HSE06's band edges", "program": "VASP 6.6.1, with our DFT code for the band edges and the permittivity, and pydefect 0.10.1 for the correction", "known_error": "Twenty donors' levels were 0.15 eV from measured ones on average, but the seven deeper than 0.1 eV were 0.4 off and the worst 1.4; formation energies were 0.5 eV off for Schottky and Frenkel pairs, nearly all in halides, and a like calculation of neutral oxygen vacancies was 0.8 eV off."}, "notes": ["Charges from +1 to −1 were calculated, in a supercell of 50 atoms whose images lie 9.9 Å apart. There, at one mean-value k-point, away from Γ, VASP relaxed twelve defect structures with PBEsol, and then, with r²SCAN+rVV10, the best at each charge that the defect held. A relaxation stops, often at its first step in the second functional, once it is predicted to gain under 4 meV more in the first or 8 meV in the second, and that gain is counted. One that runs out of steps may have up to 50 meV left. The size correction (after Kumagai and Oba) uses a static permittivity of 5.6 to 12.8 by axis. Of two sites it is on the one that is lowest at a charge of +1, by 0.11 eV in PBEsol. Its other charges were started only there, and on another site its levels may differ.", "Br₂ is taken as no richer than at 1000 K and 1 bar, and all else is at 0 K.", "The remaining notes are on the crystal's structure and ground state.", "r²SCAN+rVV10 puts Cu's and Ag's filled d levels too high, so such a compound's gap is typically 0.6 to 1.1 eV too narrow, and can close."], "caution": "Some of these results are doubtful; see the notes after them.", "values": {"host_band_gap_eV": 2.26, "stable_charges": [1, 0, -1], "transition_levels": [{"charges": "+1/0", "above_valence_band_eV": 1.08, "below_conduction_band_eV": 1.18}, {"charges": "0/-1", "above_valence_band_eV": 1.14, "below_conduction_band_eV": 1.12}], "formation_energy_with_fermi_level_at_valence_band_top_eV": {"+1": 0.26, "0": 1.34, "-1": 2.48}, "formation_energy_with_fermi_level_in_mid_gap_eV": 1.34, "growth_for_these_energies": {"favours_the_defect": "most", "chemical_potentials_from_elements_at_0_K_eV": {"Br": -1.08, "Se": -0.13}, "in_equilibrium_with": ["Br₂ gas at 1000 K and 1 bar", "solid Cu₂P₇ from the Materials Project", "solid CuAl₅Se₈ (structure by analogy)", "solid CuP₂Se from OQMD"]}, "unpaired_electrons": {"+1": 0, "0": 1, "-1": 0}, "capture_of_a_carrier": {"charge_before": -1, "captures": "hole", "zero_phonon_line_eV": 1.14, "relaxation_energy_eV": 0.24, "mean_phonon_energy_meV": 14, "huang_rhys_factor": 17.6, "classical_barrier_to_nonradiative_capture_eV": 0.84, "emission_peak_if_radiative_eV": 0.9, "emission_width_at_300_K_eV": 0.27}}, "structure": {"cell": {"a": 6.299, "c": 20.07}, "sites": [["Cu", "3a", 0, 0, 0], ["Al", "3a", 0, 0, 0.4033], ["P", "3a", 0, 0, 0.6747], ["P", "3a", 0, 0, 0.7848], ["Se", "9b", 0.0105, 0.3477, 0.1454], ["Se", "9b", 0.0252, 0.6497, 0.9774]], "relaxed_in": "r²SCAN+rVV10", "starting_structure": "a calculated one from the Materials Project"}, "ground_state": {"method": "r²SCAN+rVV10", "program": "our DFT code", "energy_above_hull_meV_per_atom": 0, "magnetic_order": "none"}, "notes_on_the_results": {"notes": ["Aligned by the mean electrostatic potential, HSE06's valence-band top lies 0.41 eV below r²SCAN+rVV10's, and its conduction-band bottom 0.21 eV above r²SCAN+rVV10's, whose gap is 1.65 eV with the supercell's settings. Unless it is said below, a deep level stays put while those edges move, so its depth changes by that edge's shift.", "At a charge of +1, it has 1 P at 2.33 Å and 1 Al at 2.78 Å, where Se had 1 P at 2.19 Å and 1 Al at 2.53 Å. At a charge of 0, with one unpaired electron and 44% of the atoms' spin on one Cu and one Se, it has 1 Al at 2.39 Å and 1 P at 2.91 Å, where Se had 1 P at 2.19 Å and 1 Al at 2.53 Å, and lies 0.6 Å off the site, and one Cu atom has moved 1.1 Å off its site. At a charge of −1, it has 1 Al at 2.35 Å, where Se had 1 P at 2.19 Å and 1 Al at 2.53 Å (of which 1 P is now 3.04 Å away), and lies 0.6 Å off the site, and one Se atom has moved 0.8 Å away from the defect's site.", "At a charge of −1 the defect can capture a hole from the valence-band top, which frees 1.14 eV. The atoms then move, by 8.0 amu^½ Å in mass-weighted distance, and give 0.24 eV to phonons, so the emission peaks at 0.90 eV. Of that relaxation, 0.03 eV is the correction for the cell's size, mostly for the ions' polarisation beyond it. The motion and its forces are only those within the cell. By the forces that set off that motion, the phonons' mean energy is 14 meV, and so the Huang–Rhys factor is 18. That makes the band 0.14 eV wide at half its height in the cold, and 0.27 eV at 300 K. The two states' parabolas cross 0.84 eV up, which is the classical barrier to capture without light. Any error in HSE06's gap passes into these energies. Stiff modes rule the phonons' mean energy, so the Huang–Rhys factor is a lower bound. The hole is taken from its band's edge, though by this method it first traps itself in this crystal, by 0.57 eV, which would lower the zero-phonon line by as much. In our tests in GaN, this method's emission peaks were 0.15 to 0.9 eV too low.", "At a charge of 0 at least one starting structure didn't settle, or rearranged the whole cell, and is left out.", "The charge 0 is stable by only 0.03 eV, which is within this method's error, so it may not be stable at all. Only the nearest neighbours are listed, so longer bonds may be left out.", "The remaining notes are on the crystal's structure and ground state.", "The crystal's relaxation moved far from the starting structure."]}, "run_times": {"this_property": ["Our DFT code, r²SCAN single point, 2 runs (10 atoms): 11 s (50 k-points) and 23 s (196 k-points) on 4 vCPUs (AMD EPYC).", "Our DFT code, r²SCAN single point with band energies, 4 runs (10 atoms): from 14 s (50 k-points, bands at 25 k-points) to 20 s (50 k-points, bands at 64 k-points) on 4 vCPUs (AMD EPYC), summing to 66 s.", "Our DFT code, HSE06 single point with band energies (10 atoms, 50 k-points, bands at 3 k-points): 74 s on 16 vCPUs (Intel Xeon).", "Our DFT code, r²SCAN DFPT Γ-point phonons, permittivity and Born charges with their ground state (10 atoms, 81 k-points, further k-points of its own for the field's response): 62 s on 16 vCPUs (AMD EPYC).", "pydefect, finite-size charge corrections, 12 runs: 2 to 4 s each on 4 vCPUs (AMD EPYC), summing to 36 s.", "Its runs, timed or not, include those on the perfect crystal, and any on an element, but not those behind its hull of competing phases."]}}